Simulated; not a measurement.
{"series": "dissociative adsorption, as the site changes (reaction: CBr₄(g) → CBr₃* + Br*; crystal: GaAs; face: (110); cover of the other sites: none)", "what_changes": "the site", "about": "These values are gathered from the members' own records, and the series may have further members that aren't given here. A pair of members is compared in the methods that have both. The methods disagree on it if two put it in opposite orders, each by more than any stated margin, and it's otherwise too close to tell if one is within that margin. Signs are counted likewise. A percentage is null where the mean size is within the margin. Agreement between methods doesn't show that they're right.", "quantities": [{"quantity": "the adsorption energy, in eV", "methods_and_checks": ["Plane-wave PAW DFT on slabs in the DFT code, with no zero-point terms. A learned potential proposed the structures, r²SCAN+rVV10 converged them, and any other method is a single point on those. This sort of step missed our check against measurements. Against 3 measured activation energies of hydrides' and HCl's sticking on Si(001) and Ge(001), with zero-point terms added and the lowest of our mechanisms for each, r²SCAN+rVV10 was off by 0.33 eV on average (98% of their mean size), and too low in each. On the same structures the error was 0.26 eV (77%) in HSE06-D3(BJ), 0.21 eV (62%) in rev-vdW-DF2, 0.19 eV (57%) in RPBE. An apparent activation energy of sticking is only a rough measure of the saddle's energy from the gas. RPBE has no dispersion term, so can put a state that dispersion binds, as it does a large adsorbed molecule, far too high. The methods' agreement is therefore also counted without it."], "members": [{"member": "at two bonded surface atoms (bare Ga and bare As)", "r²SCAN+rVV10": -0.65, "HSE06-D3(BJ)": -0.85, "rev-vdW-DF2": -0.55, "RPBE": 0.42}, {"member": "at two top atoms that face each other across a trough (bare Ga and bare As)", "note": "Its own record lists a doubt.", "r²SCAN+rVV10": -0.65, "HSE06-D3(BJ)": -0.86, "rev-vdW-DF2": -0.55, "RPBE": 0.41}], "agreement": {"margin": 0.03, "all methods but RPBE": {"on_each_member's_sign": {"agree": 2, "disagree": 0}, "on_each_pair's_order": {"agree": 0, "disagree": 0, "too_close_to_tell": 1}}, "all methods": {"on_each_member's_sign": {"agree": 0, "disagree": 2}, "on_each_pair's_order": {"agree": 0, "disagree": 0, "too_close_to_tell": 1}}, "HSE06-D3(BJ) against r²SCAN+rVV10": {"on_each_member's_sign": {"agree": 2, "disagree": 0}, "on_each_pair's_order": {"agree": 0, "disagree": 0, "too_close_to_tell": 1}, "mean_difference": -0.205, "mean_absolute_difference_as_percent_of_the_mean_size": 31.5, "mean_absolute_difference_in_changes_between_members_as_percent_of_their_mean_size": null}, "rev-vdW-DF2 against r²SCAN+rVV10": {"on_each_member's_sign": {"agree": 2, "disagree": 0}, "on_each_pair's_order": {"agree": 0, "disagree": 0, "too_close_to_tell": 1}, "mean_difference": 0.1, "mean_absolute_difference_as_percent_of_the_mean_size": 15.4, "mean_absolute_difference_in_changes_between_members_as_percent_of_their_mean_size": null}, "RPBE against r²SCAN+rVV10": {"on_each_member's_sign": {"agree": 0, "disagree": 2}, "on_each_pair's_order": {"agree": 0, "disagree": 0, "too_close_to_tell": 1}, "mean_difference": 1.06, "mean_absolute_difference_as_percent_of_the_mean_size": 163.8, "mean_absolute_difference_in_changes_between_members_as_percent_of_their_mean_size": null}}}, {"quantity": "the reaction energy, in eV", "methods_and_checks": ["Plane-wave PAW DFT on slabs in the DFT code, with no zero-point terms. A learned potential proposed the structures, r²SCAN+rVV10 converged them, and any other method is a single point on those. This sort of step missed our check against measurements. Against 3 measured activation energies of hydrides' and HCl's sticking on Si(001) and Ge(001), with zero-point terms added and the lowest of our mechanisms for each, r²SCAN+rVV10 was off by 0.33 eV on average (98% of their mean size), and too low in each. On the same structures the error was 0.26 eV (77%) in HSE06-D3(BJ), 0.21 eV (62%) in rev-vdW-DF2, 0.19 eV (57%) in RPBE. An apparent activation energy of sticking is only a rough measure of the saddle's energy from the gas. RPBE has no dispersion term, so can put a state that dispersion binds, as it does a large adsorbed molecule, far too high. The methods' agreement is therefore also counted without it."], "members": [{"member": "at two bonded surface atoms (bare Ga and bare As)", "r²SCAN+rVV10": -2.37, "HSE06-D3(BJ)": -2.69, "rev-vdW-DF2": -2.1, "RPBE": -0.82, "ωB97M-V": -2.44}, {"member": "at two top atoms that face each other across a trough (bare Ga and bare As)", "note": "Its own record lists a doubt.", "r²SCAN+rVV10": -1.76, "HSE06-D3(BJ)": -2.04, "rev-vdW-DF2": -1.47, "RPBE": -0.29}], "agreement": {"margin": 0.03, "all methods but RPBE": {"on_each_member's_sign": {"agree": 2, "disagree": 0}, "on_each_pair's_order": {"agree": 1, "disagree": 0}}, "all methods": {"on_each_member's_sign": {"agree": 2, "disagree": 0}, "on_each_pair's_order": {"agree": 1, "disagree": 0}}, "HSE06-D3(BJ) against r²SCAN+rVV10": {"on_each_member's_sign": {"agree": 2, "disagree": 0}, "on_each_pair's_order": {"agree": 1, "disagree": 0}, "mean_difference": -0.3, "mean_absolute_difference_as_percent_of_the_mean_size": 14.5, "mean_absolute_difference_in_changes_between_members_as_percent_of_their_mean_size": 6.6}, "rev-vdW-DF2 against r²SCAN+rVV10": {"on_each_member's_sign": {"agree": 2, "disagree": 0}, "on_each_pair's_order": {"agree": 1, "disagree": 0}, "mean_difference": 0.28, "mean_absolute_difference_as_percent_of_the_mean_size": 13.6, "mean_absolute_difference_in_changes_between_members_as_percent_of_their_mean_size": 3.3}, "RPBE against r²SCAN+rVV10": {"on_each_member's_sign": {"agree": 2, "disagree": 0}, "on_each_pair's_order": {"agree": 1, "disagree": 0}, "mean_difference": 1.51, "mean_absolute_difference_as_percent_of_the_mean_size": 73.1, "mean_absolute_difference_in_changes_between_members_as_percent_of_their_mean_size": 13.1}}}]}